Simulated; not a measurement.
{"reaction": "SMe → S + Me", "what": "Loss of Me from methylsulfur as a radical, in the gas", "ligands": {"Me": "methyl"}, "about": "Each species is calculated as one uncharged molecule in vacuum, in its lowest form found, whatever its form in a real solid, liquid or vapour. Molecules are chosen to fill series, and some have never been made.", "series": ["Loss of Me from MMe as a radical, in the gas", "Loss of X from SX as a radical, in the gas"], "method": {"program": "The DFT code, in Gaussian basis sets, with all electrons and scalar relativity (X2C).", "structures": "Shapes, conformers and spins were searched with the learned potential OrbMol-v2. The lowest few of each spin were then relaxed in PBE0-D3(BJ), which also gave the harmonic vibrations. That used x2c-TZVPPall on C and H, and the energies' basis on other atoms.", "energies": "Single points on those structures, each with a search for lower electronic states, in x2c-TZVPPall (quadruple zeta from K on) with added diffuse functions, and with no counterpoise correction. Open shells are unrestricted, and so is a singlet where that lowers it. Each species has the spin that is lowest in ωB97M-V, which is the main method. ωB97M(2) is a double hybrid.", "CCSD(T)": "On restricted Hartree–Fock orbitals, in x2c-TZVPPall, plus MP2's change on going to x2c-QZVPPall with added diffuse functions. Hf to Hg instead have cc-pwCVTZ-PP and cc-pwCVQZ-PP, with core potentials. The valence is correlated, with any shells just under it, and the rest is frozen. It isn't extrapolated to a complete basis.", "thermal_terms": "An ideal gas at 1 bar, of rigid rotors with PBE0-D3(BJ)'s unscaled harmonic vibrations. The entropy of modes under about 100 cm⁻¹ is damped by Grimme's formula. Only one conformer counts, so entropies and free energies of floppy molecules are rough. All the methods share these terms, and the spin–orbit shift.", "charges_and_bond_orders": "Intrinsic charges and spin populations come from the DFT code's own form of intrinsic atomic orbitals, and bond orders are Wiberg–Mayer indices in similar orbitals.", "spin_orbit_coupling": "Only degenerate radicals' first-order lowering is counted, from their PBE0 orbitals, or for a free atom from the DFT code's built-in PBE atom."}, "check_against_measurements": "This reaction counts as unchecked, as the check had too few cases like it. On 36 measured main-group bond enthalpies (nearly all to H, halogens or alkyls, and none of them to Ga or In), ωB97M-V is off by a mean of 10 kJ/mol (3.1%), and passes the marks that were set beforehand.", "check_of_the_search": "Of 139 random reactions that were searched again, with 2.5 times the effort and other random starts, 0 of 263 species and 2 of 32 saddles came out over 4 kJ/mol lower. The largest fall in a barrier was 41 kJ/mol (13%). The reaction enthalpies moved by a mean of 0.1 kJ/mol (0.04%). That leaves out 1 whose repeat hadn't ended.", "products_less_reactants": {"enthalpy_at_298_K_kJ_per_mol": {"ωB97M-V": 313.1, "PBE0-D3(BJ)": 312.2, "r²SCAN-D4": 300.8, "ωB97M(2)": 306.0, "CCSD(T)": 294.3}, "agreement": "The 5 values agree on its sign. They span 19 kJ/mol, or 6% of ωB97M-V's.", "its_parts_kJ_per_mol": {"ωB97M-V electronic energy": 322.8, "spin–orbit shift": -0.2, "PBE0-D3(BJ) zero-point energy": -15.2, "heating to 298 K": 5.6}, "PBE0-D3(BJ)_entropy_at_298_K_J_per_mol_K": 118, "ωB97M-V_Gibbs_energy_at_1_bar_kJ_per_mol": {"298 K": 278, "500 K": 253, "700 K": 228}, "D3(BJ)_dispersion's_part_of_PBE0's_value_kJ_per_mol": 3.4}, "the_broken_bond_in_PBE0-D3(BJ)": {"ligand": "Me", "distances_Å": {"S–C": 1.782}, "bond_order": 1.08, "relaxed_force_constant_N_per_m": 316, "ligand's_intrinsic_charge_e": -0.01, "ligand's_Bader_charge_e": 0.02, "electronic_energy_to_part_the_unrelaxed_fragments_kJ_per_mol": 354, "their_relaxation_afterwards_kJ_per_mol": {"the rest": 0, "the ligand": -32}}, "ceilings_on_the_rate": {"method": "A rough ceiling, as no path was searched: the equilibrium constant, times the rate at which the two products would rejoin if every collision of hard spheres 5 Å across did so, and at most kT/h. A barrier to rejoining, a change of spin or the need to line up makes the real rate lower, perhaps by powers of ten. It's the forward rate alone, in the high-pressure limit, so a small molecule at a reactor's pressure can be far slower, and a surface far faster. The rates aren't checked against measurements, and an error of 10 kJ/mol changes one 8-fold at 300 °C. The methods share their entropies, whose error can be tenfold too, and isn't in the spread.", "200 °C": {"log10_of_the_rate_per_s": {"ωB97M-V": -18.3, "PBE0-D3(BJ)": -18.2, "r²SCAN-D4": -16.9, "ωB97M(2)": -17.5, "CCSD(T)": -16.2}, "spread_across_methods_in_powers_of_ten": 2.1, "in_ωB97M-V": {"set_by": "the products' parting", "ΔH_kJ_per_mol": 315, "log10_of_the_prefactor_of_exp(−ΔH/RT)_per_s": 16.5}}, "300 °C": {"log10_of_the_rate_per_s": {"ωB97M-V": -12.2, "PBE0-D3(BJ)": -12.1, "r²SCAN-D4": -11.1, "ωB97M(2)": -11.6, "CCSD(T)": -10.5}, "spread_across_methods_in_powers_of_ten": 1.7, "in_ωB97M-V": {"set_by": "the products' parting", "ΔH_kJ_per_mol": 316, "log10_of_the_prefactor_of_exp(−ΔH/RT)_per_s": 16.5}}, "400 °C": {"log10_of_the_rate_per_s": {"ωB97M-V": -8.0, "PBE0-D3(BJ)": -7.9, "r²SCAN-D4": -7.0, "ωB97M(2)": -7.4, "CCSD(T)": -6.5}, "spread_across_methods_in_powers_of_ten": 1.5, "in_ωB97M-V": {"set_by": "the products' parting", "ΔH_kJ_per_mol": 316, "log10_of_the_prefactor_of_exp(−ΔH/RT)_per_s": 16.6}}}, "species": [{"species": "SMe", "name": "methylsulfur", "formula": "CH3S", "spin": "doublet", "⟨S²⟩_in_ωB97M-V": 0.753, "starts_relaxed": {"by the learned potential": 16, "by DFT, until clearly higher": 3}, "in_PBE0-D3(BJ)": {"bonds_to_the_centre": [{"ligand": "Me", "count": 1, "distances_Å": {"S–C": 1.782}, "bond_order": 1.08, "relaxed_force_constant_N_per_m": 316, "ligand's_intrinsic_charge_e": -0.01}], "centre's_charge_e": {"intrinsic": 0.01, "Bader": -0.02}, "centre's_intrinsic_spin_population": 0.97, "dipole_moment_D": 1.71, "highest_filled_level_eV": -6.62, "orbital_gap_eV": 2.85, "zero_point_energy_kJ_per_mol": 93.4, "entropy_at_298_K_J_per_mol_K": 244, "strongest_harmonic_infrared_bands_[cm⁻¹,km/mol]": [[578, 38], [1364, 9], [1464, 14], [3031, 4], [3110, 13]], "atoms_Å": "S 0.000 0.000 0.000; C -0.345 -0.430 -1.695; H -1.298 -0.021 -2.031; H 0.447 0.030 -2.296; H -0.303 -1.507 -1.856"}}, {"species": "S", "name": "sulfur atom", "formula": "S", "spin": "triplet", "⟨S²⟩_in_ωB97M-V": 2.003, "spins_tried": ["singlet", "triplet"], "electronic_energies_of_other_low_spins_over_this_one_kJ_per_mol": {"broken-symmetry singlet (a mixture of spins, with ⟨S²⟩ = 1.01 in ωB97M-V)": {"ωB97M-V": 44.8, "PBE0-D3(BJ)": 38.7, "r²SCAN-D4": 33.2, "ωB97M(2)": 51.6}}, "in_PBE0-D3(BJ)": {"centre's_intrinsic_spin_population": 2.0, "dipole_moment_D": 0.0, "highest_filled_level_eV": -7.4, "orbital_gap_eV": 3.05, "zero_point_energy_kJ_per_mol": 0.0, "entropy_at_298_K_J_per_mol_K": 168, "atoms_Å": "S 0.000 0.000 0.000"}}, {"species": "Me", "name": "methyl radical", "formula": "CH3", "smiles": "[CH3]", "spin": "doublet", "⟨S²⟩_in_ωB97M-V": 0.753}], "run_times": ["search over shapes, conformers and spins, with the learned potential OrbMol-v2, 2 runs (4 to 5 atoms): 13 to 14 s each on 4 vCPUs (AMD EPYC).", "PBE0-D3(BJ) relaxations and vibrations, in the DFT code, 3 runs (1 to 5 atoms): 14 to 65 s each on 4 vCPUs (AMD EPYC, Intel Xeon).", "single points in four functionals, with PBE0's charges and bond orders, in the DFT code, 4 runs (1 to 5 atoms): 11 to 37 s each on 4 vCPUs (AMD EPYC).", "CCSD(T) in a triple-zeta basis, and MP2 in a quadruple-zeta one, in the DFT code, 3 runs (1 to 5 atoms): 4 to 22 s each on 4 vCPUs (AMD EPYC).", "PBE0-D3(BJ) single points of the two unrelaxed fragments, in the DFT code (1 atoms): 5 s on 4 vCPUs (AMD EPYC)."]}